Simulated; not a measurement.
{"formula": "KZnInP2", "space_group": "C2/m", "property": "spin–orbit splittings at the band edges", "method": {"name": "r²SCAN with spin–orbit coupling", "program": "dft", "known_error": "In our tests on 11 semiconductors with no atom heavier than tellurium, r²SCAN's split-off energies were typically 5% under the measured ones (in Carrier and Wei, arXiv:cond-mat/0403409), while its gaps are usually too narrow, and its spin splittings have had only one test against measurement (Sakano et al., arXiv:1205.3005)."}, "notes": ["The bands, and so the gap, were made self-consistent with spin–orbit coupling, with no atom moved.", "The crystal has an inversion, which with time reversal keeps every level twofold, so no band's spins are split.", "Coordinates of k are in the reciprocal axes of the conventional cell.", "The remaining notes are on the crystal's structure and ground state.", "The gap in r²SCAN+rVV10 is typically 20 to 30% too narrow, by our tests."], "structure": {"cell": {"a": 13.291, "b": 4.136, "c": 9.29, "beta": 97.89}, "sites": [["K", "4i", 0.1669, 0, 0.1665], ["Zn", "4i", 0.1782, 0, 0.5728], ["In", "4i", 0.4564, 0, 0.3044], ["P", "4i", 0.1269, 0, 0.816], ["P", "4i", 0.3643, 0, 0.5608]], "relaxed_in": "r²SCAN+rVV10", "starting_structure": "a calculated one from the Alexandria database"}, "values": {"r²SCAN_gap_without_the_coupling_eV": 1.17, "r²SCAN_gap_with_the_coupling_eV": 1.17, "valence_top_at": "zone-boundary point k = (0, 0, 0.5)", "conduction_bottom_at": "near k = (0.92, 0, 0)", "valence_spin_splitting_meV": 0, "valence_spin_splitting_coefficient_α_eV_Å": 0, "conduction_spin_splitting_meV": 0, "conduction_spin_splitting_coefficient_α_eV_Å": 0}, "ground_state": {"method": "r²SCAN+rVV10", "program": "dft", "energy_above_hull_meV_per_atom": 61, "magnetic_order": "none"}, "notes_on_the_results": {"notes": ["Without the coupling, neither edge is a threefold level that lies clear of the other bands, so no split-off energy is given."]}, "run_times": {"this_property": ["r²SCAN single point, 2 runs (10 atoms): 8 s (48 k-points) and 21 s (162 k-points) on 4 vCPUs (Intel Xeon).", "r²SCAN single point with band energies (10 atoms, 48 k-points, bands at 87 k-points): 13 s on 16 vCPUs (Intel Xeon).", "r²SCAN single point with band energies (10 atoms, 48 k-points, bands at 50 k-points): 17 s on 4 vCPUs (Intel Xeon).", "r²SCAN+SOC single point with band energies (10 atoms, 48 k-points, with a search for the band edges over many further k-points): 17 s on 16 vCPUs (Intel Xeon).", "Together these used 11 vCPU-minutes."]}}